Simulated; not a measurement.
{"formula": "SrLa2Rh", "space_group": "R3m", "property": "magnetic ground state among collinear orders", "method": {"name": "r²SCAN", "program": "dft", "known_error": "On metals with no moment on V to Ni or in an f shell in our tests, it told rightly whether a magnet has a net moment or is an antiferromagnet in 4 of 7, gave moments to 7 of 18 that have no magnetic order, and made weak magnets' moments several times too large. Its competing phases and elements may have used any of our builds. Put on one zero, their energies agreed within 0.13 meV per atom in nine of ten, but about one magnetic run in fifty ended in another state."}, "notes": ["The moments are spins alone, and a site's is that within a sphere whose radius is about 0.4 of its atom's shortest bond.", "A label such as La1 counts that element's sites, in the structure's order.", "r²SCAN can give a metal moments that are too large, or that the real one lacks, and can choose the wrong order."], "caution": "Some of these results are doubtful; see the notes after them.", "structure": {"cell": {"a": 4.208, "c": 30.643}, "sites": [["Sr", "3a", 0, 0, 0], ["La", "3a", 0, 0, 0.2184], ["La", "3a", 0, 0, 0.452], ["Rh", "3a", 0, 0, 0.8359]], "relaxed_in": "r²SCAN", "starting_structure": "a calculated one from the Alexandria database"}, "values": {"magnetic_order": "antiferromagnetic", "kind_of_order_is_decided_in_this_method": true, "net_moment_μB_per_formula_unit": 0.0, "site_moments_μB": {"Sr": [0.06, -0.06], "La1": [0.05, -0.05], "La2": [0.04, -0.04]}, "list_of_orders": [{"order": "the ground state's order", "energy_meV_per_magnetic_atom": -8.8}, {"order": "parallel spins", "energy_meV_per_magnetic_atom": 0}, {"order": "no moments", "energy_meV_per_magnetic_atom": 26}]}, "ground_state": {"method": "r²SCAN", "program": "dft", "energy_above_hull_meV_per_atom": 13}, "notes_on_the_results": {"notes": ["By their coarse meshes of k-points, the list's energies can be several meV off.", "Spins are opposed in all of the La1–La2 pairs at 3.90 Å and in none of the La1–La1 pairs at 4.21 Å. The spins form (001) layers 3.0 to 7.2 Å apart, two up and two down.", "This is the lowest state found from seven collinear starts. The list's distances and energies, per La, are from rougher runs with fewer k-points, on the structure relaxed from parallel spins. With the two compared states relaxed and with the full k-points, this state lies 24 meV per La below parallel spins. Most of the moment lies outside the spheres of the atoms that count as magnetic, so these energies aren't couplings between those atoms' spins."]}}